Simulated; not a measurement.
{"formula": "SrPdZn2Si", "space_group": "Imm2", "property": "Bader charges", "method": {"name": "r²SCAN, with Bader's analysis of the density", "program": "our DFT code", "known_error": "In our tests on over 100 crystals, our DFT code's and VASP's mean charges of an element differed by 0.01 e in the median, and by about 0.3 e at most, in perchlorates, where our DFT code's match a calculation with all the electrons."}, "notes": ["Sites are numbered by element in the order of the structure's list, and are given only where an element's atoms differ by 0.05 e or more.", "A Bader charge is not an oxidation state: in a salt it's usually smaller, and in an alloy it also counts how the atoms share the space.", "Our own script averages the atoms' charges, and gives any maximum of the density on a bond between two like atoms of a non-metal or metalloid to those atoms.", "Electrons between the atoms, as in an electride, count as an atom's unless the density has a maximum there."], "structure": {"cell": {"a": 4.338, "b": 4.39, "c": 10.114}, "sites": [["Sr", "2a", 0, 0, 0], ["Pd", "2b", 0, 0.5, 0.2617], ["Zn", "2a", 0, 0, 0.619], ["Zn", "2b", 0, 0.5, 0.7523], ["Si", "2a", 0, 0, 0.3696]], "relaxed_in": "r²SCAN", "starting_structure": "a calculated one from the Alexandria database"}, "values": {"mean_charges_e": {"Sr": 1.39, "Pd": -0.83, "Zn": -0.1, "Si": -0.35}, "charges_of_unlike_sites_e": {"Zn1": -0.14, "Zn2": -0.07}, "mean_basin_volumes_Å3": {"Sr": 18.3, "Pd": 22.4, "Zn": 17.6, "Si": 20.4}}, "ground_state": {"method": "r²SCAN", "program": "our DFT code", "energy_above_hull_meV_per_atom": 60, "magnetic_order": "none"}, "run_times": {"this_property": ["Our DFT code, r²SCAN single point with Bader charges (5 atoms, 960 k-points): 25 s on 4 vCPUs (AMD EPYC)."]}}